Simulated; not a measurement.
{"film": "amorphous AlN", "guest": "Ge", "method": "Plane-wave PAW DFT in our DFT code, at Γ, in fixed periodic cells with one added atom of the guest. Many starts were proposed by a learned potential, and r²SCAN found every structure here, with a cutoff of 330 eV, coarse grids and a held total spin. Energies are single points at those structures, with a free spin and the program's search for lower electronic states, in r²SCAN, r²SCAN+rVV10 and PBEsol at 570 eV, and in HSE06 and DD-PBE0 at 510 eV. (The cutoffs are smooth, and the program's warnings quote their upper ends, 10% higher.) Another method may prefer another site, spin or path than r²SCAN's. DD-PBE0 is PBE0 with 1/ε∞ of exact exchange, here 0.23. A full shell with a wide gap was tested for a magnetic state only in r²SCAN. There is no spin–orbit coupling, and no thermal or zero-point term. A cell's highest filled and lowest empty Kohn–Sham levels are given where they lie at the guest, shifted for its images, which can put them outside the gap.", "cells": "The film is modelled by 6 periodic cells, with no surface, which were chosen from 12 for a low energy and a wide gap. First the learned potential PET-MAD-S 1.6 quenched them from the melt at a median rate of about 100 K/ps, with springs to keep hot anions from pairing. r²SCAN, in an earlier build of our DFT code, then aged each by keeping whichever of over 100 local disturbances lowered it, and r²SCAN+rVV10 relaxed it to zero stress. This record uses 3 of them.", "check_against_measurements": "We found no measured energy of solution or charge level to check these against. Ten ions' bonds in silica, two silicate glasses and As₂Se₃ were a mean of 3.7% from those in X-ray absorption, and mostly too long, which missed our mark of 3%. The measured ions have compensating charges nearby, which these lack, and six are in a glass of another composition.", "known_errors": "Cells scatter by a median 0.14 eV, and in 10 trials another seed's first search moved the stablest energy by a mean of 0.15 eV (each about 6% of a typical one), and at worst by 0.65 eV. In cells four times as large, 9 energies at charge +1 moved by a mean of 0.02 eV (about 1%), 16 at +2 by 0.10 eV (2%), and 10 at higher charges by 0.25 eV (5%), and at worst by 0.53 eV. About a tenth of charged sites have a potential that is centred away from the guest, and can be further off. VASP's r²SCAN, at the same structures, differed from 21 energies of solution by a mean of 0.04 eV (1.5%). A search twice as hard found a site over 0.1 eV lower for 16 of 81 charges, and ended that much higher for 3. Real films have rarer and deeper sites, and other defects, than a few small cells do, and their density may differ.", "film_alone": {"atoms_in_a_cell": {"Al": 54, "N": 54}, "density_g_per_cm3": 3.11, "r²SCAN_permittivity_at_Γ_as_a_median_of_three_cells": {"static": 9.71, "optical": 4.26}, "gap_at_Γ_eV": {"r²SCAN": 2.81, "r²SCAN+rVV10": 2.77, "PBEsol": 2.27, "HSE06": 3.54, "DD-PBE0": 4.12}}, "definitions": "An energy of solution is that of moving one atom from its own crystal (diamond-type Ge, relaxed in each semilocal method on a dense mesh), or from the vacuum, to the lowest site found in a cell. Any electrons go to or from the middle of that method's gap. A real contact sets another Fermi level, and each eV higher adds the charge × 1 eV, so a negative energy needn't mean that the metal dissolves. A charge is the whole cell's, and needn't be the guest's oxidation state. Its images are corrected by Kumagai and Oba's scheme. Charges from 0 to +4 were tried. A learned potential relaxed over 100 starts in a cell, in its voids and its bonds, and at each charge r²SCAN relaxed the lowest few and some others. The guest replaces no atom, so a slow reaction with the film could end lower. A charge has values only if r²SCAN leaves no loose electron, hole or spin in the film in at least half of the cells, though the film's own bonds may take up or give a pair of electrons. A level under 0 or over the gap lies in a band. Two of the film's atoms count as bonded up to 0.33 Å over their covalent radii's sum, unless both are Si, Ge, B or P and they share two or more N, O or C neighbours. A bond is listed as broken or made only if their distance also changes by over 0.5 Å, and a metal's contacts with metals, Si or Ge aren't listed.", "stablest_charge_at_mid-gap": {"r²SCAN": "0", "r²SCAN+rVV10": "0", "PBEsol": "0", "HSE06": "+2", "DD-PBE0": "+2"}, "its_mean_energy_of_solution_eV": {"from_its_crystal": {"r²SCAN": 2.24}, "from_the_free_atom": {"r²SCAN+rVV10": -1.99, "PBEsol": -2.39, "HSE06": -1.91, "DD-PBE0": -1.88}}, "references'_moments_μB": {"the_free_atom": 2.0}, "mean_charge_levels_over_the_valence_edge_eV": {"r²SCAN": {"+4/+2": 0.01, "+2/0": 1.32}, "r²SCAN+rVV10": {"+4/+2": 0.01, "+2/0": 1.3}, "PBEsol": {"+4/+2": -0.09, "+2/0": 1.12}, "HSE06": {"+4/+2": 0.64, "+2/0": 1.93}, "DD-PBE0": {"+4/+2": 0.93, "+2/0": 2.21}}, "methods_agree_on": {"the_stablest_charge": false, "the_sign_from_its_crystal": true, "the_sign_from_the_free_atom": true}, "by_charge": {"0": {"mean_from_its_crystal_eV": {"r²SCAN": 2.24, "r²SCAN+rVV10": 2.07, "PBEsol": 1.76}, "mean_from_the_free_atom_eV": {"r²SCAN+rVV10": -1.99, "PBEsol": -2.39, "HSE06": -1.59, "DD-PBE0": -1.59}, "r²SCAN_lowest_sites": {"cell 1": {"from_its_crystal_eV": 1.7, "film's_bonds_changed": {"broken": {"Al–N": 4}, "made": {"Al–N": 4}}, "neighbours_Å": "N 1.94, N 2.10, Al 2.42, Al 2.59", "guest's_Bader_charge_e": -0.29, "cell's_moment_μB": 0, "highest_filled_level": {"over_the_film's_valence_edge_eV": 1.2, "share_on_the_guest": 0.37}}, "cell 2": {"film's_bonds_changed": {"broken": {"Al–N": 5}, "made": {"Al–N": 2}}, "neighbours_Å": "N 1.87, N 1.92, N 2.14, Al 2.44, Al 2.91", "cell's_moment_μB": 0, "atoms_within_3.6_Å_of_the_guest_xyz": "N -0.90 0.43 1.58; N -0.02 1.49 -1.21; N 2.11 0.17 0.29; Al 1.71 -1.52 -0.87; Al 1.83 1.87 -0.45; Al -0.34 -1.05 2.57; Al -2.69 -0.10 0.84; Al 0.21 0.42 -2.85; Al -1.02 -2.72 0.17; Al -1.58 2.53 -0.70; N -2.59 -1.62 -0.36; N 0.47 -2.91 -0.95; N 1.88 -0.48 -2.48; N 1.43 -1.62 2.38; Al -0.93 2.22 2.28; Al 2.51 -0.19 2.18; N -3.08 1.55 0.02; N -1.11 -2.60 2.04; N -1.00 -1.05 -3.20; N -0.77 3.40 0.82"}, "cell 3": {"from_its_crystal_eV": 2.39, "film's_bonds_changed": {"broken": {"Al–N": 5}, "made": {"Al–N": 3}}, "neighbours_Å": "N 1.99, N 2.08, Al 2.51, Al 2.52, Al 2.73", "guest's_Bader_charge_e": -0.39, "cell's_moment_μB": 0, "highest_filled_level": {"over_the_film's_valence_edge_eV": 0.15, "share_on_the_guest": 0.25}}}}, "+1": {"mean_from_its_crystal_eV": {"r²SCAN": 2.38, "r²SCAN+rVV10": 2.19, "PBEsol": 1.84}, "mean_from_the_free_atom_eV": {"r²SCAN": -1.49, "r²SCAN+rVV10": -1.87, "PBEsol": -2.31, "HSE06": -1.66, "DD-PBE0": -1.65}, "r²SCAN_lowest_sites": {"cell 1": {"from_its_crystal_eV": 1.74, "charge_correction_in_that_eV": 0.12, "film's_bonds_changed": {"broken": {"Al–N": 4}, "made": {"Al–N": 5}}, "neighbours_Å": "N 1.91, N 2.01, Al 2.50", "guest's_Bader_charge_e": 0.34, "cell's_moment_μB": 1.0, "guest's_Hirshfeld_moment_μB": 0.44, "highest_filled_level": {"over_the_film's_valence_edge_eV": 0.59, "share_on_the_guest": 0.42}, "lowest_empty_level": {"over_the_film's_valence_edge_eV": 1.87, "share_on_the_guest": 0.42}, "atoms_within_3.6_Å_of_the_guest_xyz": "N 1.64 -0.82 0.51; N -1.51 -0.23 1.31; Al 0.00 2.36 -0.82; Al -2.48 -1.39 0.14; Al 1.60 -0.49 2.32; Al 0.55 -0.95 -2.85; N -1.39 -2.92 0.09; Al 2.12 -2.41 -0.48; N -1.77 2.42 -1.28; N -2.85 -0.57 -1.51; N 0.35 -1.84 2.73; Al -2.19 0.95 -2.31; Al 3.39 -0.15 0.17; N 1.08 -2.55 -2.03; Al -1.25 -1.02 3.08; Al 0.03 -3.17 1.42; N 0.63 3.38 0.54; Al -2.38 1.12 2.32; N -0.81 0.25 -3.43; N 2.22 1.30 2.43; Al 2.32 2.53 0.92"}, "cell 2": {"from_its_crystal_eV": 2.73, "charge_correction_in_that_eV": 0.17, "film's_bonds_changed": {"broken": {"Al–N": 4}, "made": {"Al–N": 2}}, "neighbours_Å": "N 1.87, N 1.92, N 2.17, Al 2.48, Al 2.91", "guest's_Bader_charge_e": 0.85, "cell's_moment_μB": 1.0}, "cell 3": {"from_its_crystal_eV": 2.68, "charge_correction_in_that_eV": 0.17, "film's_bonds_changed": {"broken": {"Al–N": 3}, "made": {"Al–N": 3}}, "neighbours_Å": "N 1.96, N 1.97, Al 2.84, Al 2.88", "guest's_Bader_charge_e": 0.38, "cell's_moment_μB": 1.0, "guest's_Hirshfeld_moment_μB": 0.42, "highest_filled_level": {"over_the_film's_valence_edge_eV": 0.74, "share_on_the_guest": 0.42}, "lowest_empty_level": {"over_the_film's_valence_edge_eV": 2.07, "share_on_the_guest": 0.39}}}}, "+2": {"mean_from_its_crystal_eV": {"r²SCAN": 2.42, "r²SCAN+rVV10": 2.23, "PBEsol": 1.8}, "mean_from_the_free_atom_eV": {"r²SCAN": -1.46, "r²SCAN+rVV10": -1.82, "PBEsol": -2.35, "HSE06": -1.91, "DD-PBE0": -1.88}, "r²SCAN_lowest_sites": {"cell 1": {"from_its_crystal_eV": 2.47, "charge_correction_in_that_eV": 0.56, "film's_bonds_changed": {"broken": {"Al–N": 4}, "made": {"Al–N": 4}}, "neighbours_Å": "N 1.86, N 1.90, Al 2.57", "guest's_Bader_charge_e": 0.89, "cell's_moment_μB": 0, "lowest_empty_level": {"over_the_film's_valence_edge_eV": 0.92, "share_on_the_guest": 0.47}}, "cell 2": {"charge_correction_in_that_eV": 0.64, "film's_bonds_changed": {"broken": {"Al–N": 2}, "made": {"Al–N": 1}}, "neighbours_Å": "N 1.85, N 1.92, N 2.19, Al 2.43, Al 2.98", "guest's_Bader_charge_e": 0.84, "cell's_moment_μB": 0, "highest_filled_level": {"over_the_film's_valence_edge_eV": -0.79, "share_on_the_guest": 0.27}, "atoms_within_3.6_Å_of_the_guest_xyz": "N -0.87 0.35 1.60; N 0.00 1.49 -1.20; N 2.17 0.16 0.31; Al 1.75 -1.42 -0.91; Al 1.89 1.87 -0.42; Al -2.68 -0.14 0.87; Al -0.28 -1.14 2.58; Al 0.21 0.40 -2.83; Al -1.10 -2.76 0.19; Al -1.60 2.49 -0.71; N 0.55 -2.93 -0.78; N -2.60 -1.65 -0.35; N 1.90 -0.48 -2.50; Al -0.94 2.15 2.30; N 1.50 -1.83 2.31; Al 2.56 -0.36 2.17; N -3.06 1.50 0.03; N -0.96 -1.10 -3.16; N -1.10 -2.67 2.05; N -0.84 3.34 0.83; Al -2.63 -1.14 -2.18"}, "cell 3": {"from_its_crystal_eV": 2.72, "charge_correction_in_that_eV": 0.78, "film's_bonds_changed": {"broken": {"Al–N": 2}}, "neighbours_Å": "N 1.84, N 1.90, N 1.93, Al 2.41, Al 2.59", "guest's_Bader_charge_e": 0.79, "cell's_moment_μB": 0, "atoms_within_3.6_Å_of_the_guest_xyz": "N -0.88 1.01 -1.25; N 0.14 -1.86 -0.37; N -1.50 -0.18 1.19; Al 1.51 1.66 0.89; Al -2.29 1.17 0.07; Al 1.95 -1.18 1.24; Al -1.49 -1.99 0.74; Al -0.58 -0.01 2.83; Al -1.11 -2.10 -1.81; N 2.88 0.39 0.71; Al 0.02 2.60 -1.61; Al -0.61 0.62 -3.05; N 1.67 2.58 -0.80; N 1.05 -1.03 2.83; Al 2.85 1.16 -1.11; N -0.11 -1.22 -3.23; N -2.74 -2.08 -0.74"}}}, "+4": {"mean_from_its_crystal_eV": {"r²SCAN": 5.22, "r²SCAN+rVV10": 4.98, "PBEsol": 4.24}, "mean_from_the_free_atom_eV": {"r²SCAN": 1.35, "r²SCAN+rVV10": 0.92, "PBEsol": 0.09, "HSE06": 0.35, "DD-PBE0": 0.38}, "r²SCAN_lowest_sites": {"cell 1": {"from_its_crystal_eV": 5.27, "charge_correction_in_that_eV": 2.35, "film's_bonds_changed": {"broken": {"Al–N": 4}, "made": {"Al–N": 5}}, "neighbours_Å": "N 1.84, N 1.85, N 1.92, N 1.94, Al 2.45", "guest's_Bader_charge_e": 1.98, "cell's_moment_μB": 0}, "cell 2": {"from_its_crystal_eV": 4.34, "charge_correction_in_that_eV": 2.17, "film's_bonds_changed": {"broken": {"Al–N": 8}, "made": {"Al–N": 8}}, "neighbours_Å": "N 1.84, N 1.85, N 1.85, N 1.87", "guest's_Bader_charge_e": 2.07, "cell's_moment_μB": 0}, "cell 3": {"from_its_crystal_eV": 6.05, "charge_correction_in_that_eV": 2.58, "film's_bonds_changed": {"broken": {"Al–N": 4}, "made": {"Al–N": 4}}, "neighbours_Å": "N 1.79, N 1.89, N 1.94, N 2.04", "guest's_Bader_charge_e": 1.98, "cell's_moment_μB": 0}}}}, "charges_with_no_value": {"+3": "In r²SCAN a hole lies in the film, or in a new bond between its anions, in most or all of the cells."}, "doubts": ["Some of these results are doubtful; see the notes after them."], "notes_on_the_results": {"doubts": ["No lower charge than the stablest was tried.", "At charge +1 in cell 2, in r²SCAN, r²SCAN+rVV10, PBEsol, HSE06 and DD-PBE0, much of the spin lies in the film, away from the guest."]}, "run_times": ["the guest's starting places, by geometry alone, 3 runs: 10 to 21 s each on 4 vCPUs (Intel Xeon).", "relaxations with a learned potential, and not DFT, 30 runs (109 atoms): 3 to 20 s each on one shared H100.", "relaxations at each charge, in r²SCAN at the searches' cutoff, in our DFT code, 3 runs (109 atoms): 1,142 to 1,766 s each on 8 vCPUs (AMD EPYC 9755, Intel Xeon).", "single points in r²SCAN, then r²SCAN+rVV10, then PBEsol, with the search for lower states, in our DFT code, 15 runs (108 to 109 atoms): 38 to 392 s each on 8 vCPUs (AMD EPYC, AMD EPYC 9755, Intel Xeon).", "single points in HSE06, then DD-PBE0, with the search for lower states, in our DFT code, 3 runs (108 atoms): 12 to 17 s each on one H200.", "single points in HSE06, then DD-PBE0, with the search for lower states, in our DFT code, 12 runs (109 atoms): 13 to 37 s each on one H100.", "relaxations of the film with the guest taken out, in r²SCAN at the searches' cutoff, in our DFT code, 3 runs (108 atoms): 240 to 835 s each on 4 vCPUs (AMD EPYC 9755, Intel Xeon).", "single points in r²SCAN, with the search for lower states, in our DFT code, 3 runs (108 atoms): 96 to 509 s each on 8 vCPUs (Intel Xeon).", "relaxations at each charge, in r²SCAN at the searches' cutoff, in our DFT code (109 atoms): 769 s on 4 vCPUs (Intel Xeon).", "the free atom in r²SCAN, in our DFT code (1 atoms): 193 s on 8 vCPUs (AMD EPYC).", "the free atom in r²SCAN+rVV10, in our DFT code (1 atoms): 156 s on 8 vCPUs (AMD EPYC).", "the free atom in PBEsol, in our DFT code (1 atoms): 48 s on 8 vCPUs (AMD EPYC).", "the free atom in HSE06, in our DFT code (1 atoms): 116 s on 8 vCPUs (AMD EPYC).", "the free atom in DD-PBE0, in our DFT code (1 atoms): 99 s on 8 vCPUs (Intel Xeon).", "the guest's own crystal, relaxed in r²SCAN, in our DFT code (2 atoms): 9 s on 8 vCPUs (AMD EPYC).", "the guest's own crystal, relaxed in r²SCAN+rVV10, in our DFT code (2 atoms): 16 s on 8 vCPUs (AMD EPYC).", "the guest's own crystal, relaxed in PBEsol, in our DFT code (2 atoms): 8 s on 8 vCPUs (AMD EPYC)."]}